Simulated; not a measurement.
{"formula": "ZnScInTe3", "space_group": "Cmcm", "property": "Bader charges", "method": {"name": "r²SCAN+rVV10, with Bader's analysis of the density", "program": "our DFT code", "known_error": "In our tests on over 100 crystals, our DFT code's and VASP's mean charges of an element differed by 0.01 e in the median, and by about 0.3 e at most, in perchlorates, where our DFT code's match a calculation with all the electrons."}, "notes": ["A Bader charge is not an oxidation state: in a salt it's usually smaller, and in an alloy it also counts how the atoms share the space.", "Our own script averages the atoms' charges, and gives any maximum of the density on a bond between two like atoms of a non-metal or metalloid to those atoms.", "The values leave out spin–orbit coupling.", "The remaining notes are on the crystal's structure and ground state.", "Without spin–orbit coupling, a narrow gap in r²SCAN+rVV10 of a compound of Sb, Te, Hg or Tl can be too wide as well as too narrow."], "structure": {"cell": {"a": 4.195, "b": 14.911, "c": 11.025}, "sites": [["Zn", "4c", 0, 0.4647, 0.25], ["Sc", "4a", 0, 0, 0], ["In", "4c", 0, 0.7577, 0.25], ["Te", "4c", 0, 0.0752, 0.25], ["Te", "8f", 0, 0.3662, 0.0532]], "relaxed_in": "r²SCAN+rVV10", "starting_structure": "a calculated one from the Open Quantum Materials Database"}, "values": {"mean_charges_e": {"Zn": 0.49, "Sc": 1.69, "In": 0.6, "Te": -0.92}, "mean_basin_volumes_Å3": {"Zn": 15.2, "Sc": 12.0, "In": 28.1, "Te": 39.0}}, "ground_state": {"method": "r²SCAN+rVV10", "program": "our DFT code", "energy_above_hull_meV_per_atom": 40, "magnetic_order": "none"}, "run_times": {"this_property": ["Our DFT code, r²SCAN+rVV10 single point with Bader charges (12 atoms, 120 k-points): 35 s on 4 vCPUs (AMD EPYC)."]}}